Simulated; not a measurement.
{"formula": "PtCrRhO6", "space_group": "P-31c", "property": "band gap", "method": {"name": "HSE06, without phonons or spin–orbit coupling", "program": "dft", "known_error": "In our tests HSE06 and r²SCAN disagreed on which magnets are half-metals, as on Co₂MnSi and Co₂FeSi, and we have no test of one spin's gap against measurement."}, "notes": ["HSE06 exaggerates a metal's splitting of the spins, and can make a half-metal of one that really has no such gap, or no moments.", "The calculation keeps the crystal's symmetry, so it could miss a gap that needs orbitals or charges to order, or atoms to pair.", "Spin–orbit coupling, which is left out, can open a gap in a partly filled 4d or 5d shell.", "The remaining notes are on the crystal's structure and ground state.", "Without a U, r²SCAN can turn an insulating oxide or halide with moments into a metal.", "The magnetic orders were compared without spin–orbit coupling, which is strong on Rh, and can change which is lowest.", "r²SCAN can give a metal moments that are too large, or that the real one lacks, and can choose the wrong order."], "values": {"band_gap_eV": 0.0, "gap_of_one_spin_eV": 2.57}, "structure": {"cell": {"a": 4.96, "c": 8.477}, "sites": [["Pt", "2c", "1/3", "2/3", 0.25], ["Cr", "2d", "2/3", "1/3", 0.25], ["Rh", "2b", 0, 0, 0], ["O", "12i", 0.0134, 0.3468, 0.6256]], "relaxed_in": "r²SCAN", "starting_structure": "a calculated one from the Alexandria database"}, "ground_state": {"method": "r²SCAN", "program": "dft", "energy_above_hull_meV_per_atom": 85, "band_gap_eV": 0.0, "band_gap_with_spin_orbit_eV": 0.0, "magnetic_order": "ferrimagnetic"}, "notes_on_the_results": {"notes": ["It is a half-metal in HSE06: the minority spin has a gap of 2.57 eV, with the Fermi level about 0.5 eV above the gap's lower edge.", "In r²SCAN it is a half-metal too."]}, "run_times": {"this_property": ["HSE06 single point with band energies, 2 runs (18 atoms, 96 k-points, bands at 8 k-points, spin-polarised): 1.9 min each on 16 vCPUs (AMD EPYC).", "PBEsol+U single point, 6 runs (18 atoms, 18 k-points, spin-polarised): 8 to 12 s each on 4 vCPUs (AMD EPYC), summing to 63 s.", "PBEsol+U search for the lowest filling of the orbitals (18 atoms, 18 k-points, spin-polarised, light settings): 14 s on 4 vCPUs (AMD EPYC).", "Together these used 65 vCPU-minutes."]}}